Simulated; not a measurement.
{"formula": "BaMg2Au2", "space_group": "I4/mmm", "property": "phonon-limited electrical resistivity", "method": {"name": "Harmonic phonons and their coupling to the electrons by linear response in r²SCAN, without spin–orbit coupling, and then the Boltzmann equation, whose result our own script scales to the converged plasma energy", "program": "dft", "known_error": "In our tests it gave 0.35 to 1.6 times the measured resistivities of 37 compounds, and typically 0.85 times."}, "notes": ["The mesh of phonons stands for a supercell 11 Å wide. The electrons' smearing of 0.4 eV, with which the phonons were calculated, can hide a weak charge-density wave. For the sums over the Fermi surface, the phonons and their coupling were interpolated onto a much denser mesh.", "The resistivity that is given without an axis is the inverse of the conductivity's mean over directions, the mean free path is a mean too, and the plasma energy a root mean square.", "Spin–orbit coupling is left out, which may matter with Au.", "In our tests on 20 superconductors, λ in r²SCAN was typically 1.5 times the value inferred from experiment."], "caution": "Some of these results are doubtful; see the notes after them.", "values": {"resistivity_300K_microohm_cm": 15, "resistivity_by_axis_300K_microohm_cm": {"a": 13, "c": 20}, "resistivity_rise_300K_percent_per_K": 0.35, "resistivity_77K_microohm_cm": 3.0, "resistivity_of_8nm_wire_along_best_of_three_axes_300K_microohm_cm": 26, "current_weighted_mean_free_path_300K_nm": 12, "drude_lifetime_300K_fs": 15, "electronic_thermal_conductivity_by_wiedemann_franz_300K_W_per_m_K": 50, "plasma_energy_eV": 4.7, "plasma_energy_by_axis_eV": {"a": 4.9, "c": 4.2}, "root_mean_square_fermi_speed_1e6_m_per_s": 0.72, "states_of_both_spins_at_fermi_level_per_eV_per_atom": 0.41, "electron_phonon_coupling_lambda": 0.28, "transport_electron_phonon_coupling": 0.28, "phonon_energy_below_which_half_of_the_transport_coupling_lies_meV": 8.1, "phonon_energy_below_which_half_of_the_resistivity_at_77K_lies_meV": 7.3}, "structure": {"cell": {"a": 4.463, "c": 12.674}, "sites": [["Ba", "2a", 0, 0, 0], ["Mg", "4d", 0, 0.5, 0.25], ["Au", "4e", 0, 0, 0.3797]], "relaxed_in": "r²SCAN", "starting_structure": "a calculated one from the Open Quantum Materials Database"}, "ground_state": {"method": "r²SCAN", "program": "dft", "energy_above_hull_meV_per_atom": 0, "magnetic_order": "none"}, "notes_on_the_results": {"notes": ["In μΩ cm, the resistivity is 1207 times the transport coupling, λ_tr, over the square of the plasma energy in eV, times 0.98 for how fully 300 K excites the phonons, and times 1.00 for the rest: the current favours the states that scatter least, and the bands change within kT of the Fermi level. The rise with temperature and the value at 77 K are by Ziman's formula, which at 77 K lay 10 to 80% above the full Boltzmann equation in our tests.", "The wire is a square one along a, the best of three directions at right angles, whose walls scatter every electron diffusely. Wires in other directions may differ: in our two tests on cubic metals, they gave up to 7% more in NiAl, and about twice as much in ReO₃.", "The mean free path isn't scaled to the converged plasma energy, and its convergence with the mesh for the Fermi surface wasn't checked. With an eighth of the points on the mesh for the Fermi surface, the resistivity comes out 1% higher, and the wire's differs by under 1%. The full mesh's density of states is within 3% of the converged one. The phonons' own mesh wasn't refined. The phonons were calculated directly at none of the wavevectors that would double the primitive cell, so an instability there could be missed."]}, "run_times": {"this_property": ["r²SCAN single point, 2 runs (5 atoms): 4 s (75 k-points) and 9 s (800 k-points) on 4 vCPUs (Intel Xeon).", "r²SCAN relaxation (5 atoms, 288 k-points, 2 steps): 7 s on 4 vCPUs (Intel Xeon).", "r²SCAN DFPT electron–phonon coupling with its ground state, Boltzmann resistivity and Eliashberg equations (5 atoms, 243 k-points, 9-point q-mesh, 4,608-point fine k- and q-mesh): 59 min on 16 vCPUs (Intel Xeon).", "Together these used 16 vCPU-hours."]}}